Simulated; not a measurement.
{"material": "amorphous SiO₂/largely crystalline HfO₂ with an oxide layer of 75% Ti and 25% Pm", "family": "dipole layers between amorphous silica and largely crystalline hafnia", "design": {"dopant": "Ti", "codopant": "Pm", "share": 25}, "added_cations_1e14_per_cm2": {"Pm": 1.81, "Ti": 5.44}, "method": "Learned potentials made this structure. NEP89 quenched the two films, and PET-MAD relaxed them, and then, with every mass set to 25 u, melted the middle of the stack at 5000 K, held it at 3200 K for 4.5 ps, cooled it to 1400 K in 9 ps and then to 100 K, and relaxed it. r²SCAN in our DFT code at 500 eV (PAW, Γ point, dipole correction) then relaxed it for up to 12 steps, towards 0.12 eV/Å. Atoms tagged 0 stayed where the potentials put them, and those tagged 2 moved as one body. The undoped stacks' and crystalline oxides' values were calculated beforehand in our DFT code, with the same PAW files. A threshold shift is the vacuum step of a blank, which is the same stack with a layer of HfO₂, less this stack's. The learned potential is poor for open 4f shells, so it melted La in place of Pm, and only the DFT relaxation tells the two apart. There Pm is trivalent, with its 4f electrons held in the core, so their levels are left out of the gap.", "check_against_measurements": "This method missed its check: for six elements, differences between mean shifts were 0.32 V off, where 0.25 was allowed and predicting no change gives 0.44. That supports a large change's direction, and not its size. The other quantities are unchecked. No measured shift was compared for Pm. Measured with Ti alone, in other stacks: about +0.25 V for 1 nm of its oxide (Maeng et al., Applied Physics Letters 96, 082905, 2010).", "limits": "There is no silicon channel, gate metal or fixed charge, and the layer was put at the interface by hand. The potentials have no explicit long-range electrostatics. PET-MAD's energies favour large dipoles more than r²SCAN's do, so it probably exaggerates differences between layers. The slab's free faces can set its gap. The melt's height is fixed by an assumed volume for each oxide, which the added thickness mostly repeats.", "note": "This is one small glass. Its step scatters from glass to glass by 0.6 to 1.2 V, depending on the layer, so only the mean of many is a prediction. A state's shares are as our DFT code divides it among the atoms, and another division would give other shares.", "caution": "Some of these results are doubtful; see the notes after them.", "zero_of_the_shifts": "The blank only adds HfO₂ to HfO₂, which should shift nothing, yet its vacuum step lies 0.26 ± 0.05 V from that of the stack with no layer, for an unknown cause. So the zero of these shifts is unsure by about that much, and those from the blank were mostly more negative than the measured ones. This layer's mean shift is negative from the blank and positive from the stack with no layer, so the calculation doesn't show which way it moves a threshold.", "threshold_shift_of_all_cells_V": {"mean": -0.133, "standard_error": 0.073, "cells": 127, "mean_from_the_stack_with_no_layer": 0.135}, "r2SCAN": {"vacuum_step_hafnia_less_silica_eV": -1.983, "slab_gap_eV": 3.335, "highest_filled_state_shares": {"Si": 0.02, "O": 0.95, "Hf": 0.0, "Ti": 0.02, "Pm": 0.0}, "lowest_empty_state_shares": {"Si": 0.0, "O": 0.22, "Hf": 0.06, "Ti": 0.71, "Pm": 0.0}, "threshold_shift_V": 0.142, "largest_force_left_eV_per_angstrom": 0.071, "dopants": {"Pm": {"effective_coordination_number": 5.68, "oxygen_bond_angstrom": 2.364, "share_of_its_oxygens_on_Si": 0.08, "share_of_its_oxygens_on_Hf": 0.83}, "Ti": {"effective_coordination_number": 4.45, "oxygen_bond_angstrom": 1.869, "share_of_its_oxygens_on_Si": 0.43, "share_of_its_oxygens_on_Hf": 0.39}}, "Si_O_Si_bridges": 41, "oxygens_on_one_Si": 14, "O_O_bonds": 0}, "structure_from_the_learned_potentials": {"cell_angstrom": [10.5, 10.5, 29.0], "elements": "Si O O O O Si Si O O O Si O Si O O Si Si O Si Si O O O O O O O Si O O Si O O O O O O O Si O Si Si O O Si O Si O O O O Si O O O O Si O O O Si O O Si O O Si O O Si Si Si O O O O Hf O O Hf Hf O O O O O Hf O O O O O Hf O O O Hf O O O O O O Hf O O Hf Hf Hf O O O O O Hf O O Hf Hf Hf O O Hf O O Hf O O O O Hf Hf O O Hf O Hf O Hf Hf O Hf Hf O Ti O O Pm Ti O O O Ti O O O O O Ti Pm Ti O O O Ti O O", "tags": "11111010010010001101010101001101001111001001101010010010000111100101101111211121121112111212112221221111212212122111111222222121212211222212222211111111111111111111111", "positions_angstrom": [[8.965, 1.399, 12.61], [3.425, 8.475, 13.913], [3.202, 9.038, 11.194], [9.326, 5.543, 18.027], [9.699, 7.176, 16.06], [1.683, 9.349, 5.858], [9.137, 6.95, 9.481], [3.358, 4.165, 8.454], [4.925, 0.256, 5.616], [7.535, 9.007, 12.183], [9.61, 0.079, 6.042], [5.833, 0.377, 8.082], [2.906, 1.86, 11.341], [0.012, 7.313, 8.734], [5.95, 8.423, 5.286], [5.747, 9.278, 8.352], [7.972, 1.951, 9.993], [2.025, 3.132, 11.748], [7.364, 8.308, 6.13], [6.637, 3.976, 11.9], [2.105, 6.207, 7.702], [9.228, 6.985, 13.039], [8.967, 1.576, 5.864], [9.478, 4.617, 15.54], [4.511, 8.769, 7.407], [5.912, 8.981, 9.934], [7.072, 8.589, 7.714], [4.584, 9.181, 5.813], [5.974, 3.36, 13.255], [2.002, 0.599, 11.928], [1.116, 0.447, 8.163], [5.591, 5.065, 11.318], [8.209, 4.13, 6.555], [3.106, 8.949, 5.135], [8.511, 8.335, 9.994], [3.019, 5.513, 12.18], [6.848, 2.98, 10.589], [7.311, 5.915, 16.371], [8.014, 2.541, 6.786], [8.266, 6.064, 8.455], [7.388, 9.328, 10.592], [0.682, 6.831, 7.33], [0.907, 7.991, 6.252], [7.643, 0.362, 10.163], [4.171, 8.767, 12.47], [1.533, 2.036, 8.148], [8.918, 5.843, 16.431], [8.243, 2.182, 8.358], [1.514, 5.106, 10.089], [2.145, 10.183, 7.17], [6.48, 2.259, 6.379], [1.732, 9.719, 11.048], [10.131, 0.107, 7.6], [10.202, 5.732, 6.674], [8.06, 4.616, 12.43], [7.892, 6.78, 5.961], [8.597, 5.654, 6.905], [3.987, 2.076, 7.188], [8.492, 9.428, 5.723], [9.386, 5.937, 10.669], [1.688, 4.703, 11.665], [3.815, 6.334, 9.831], [9.141, 2.172, 11.149], [5.31, 1.259, 6.82], [0.48, 10.253, 5.164], [3.318, 1.818, 9.778], [3.064, 2.584, 8.386], [1.279, 10.237, 9.601], [4.921, 7.385, 12.094], [2.675, 5.5, 9.021], [4.337, 6.064, 11.364], [9.348, 5.599, 12.232], [3.501, 9.313, 16.37], [3.745, 2.69, 19.923], [1.96, 9.261, 22.051], [0.711, 8.588, 11.59], [4.57, 7.851, 15.53], [0.44, 8.867, 14.286], [8.959, 9.261, 22.05], [3.666, 9.393, 18.43], [1.984, 6.822, 19.745], [3.711, 8.935, 23.864], [8.952, 9.114, 17.76], [0.339, 2.842, 19.965], [0.233, 0.196, 20.085], [1.956, 1.289, 21.85], [0.457, 4.151, 18.479], [1.966, 8.221, 18.253], [3.842, 7.874, 19.849], [5.459, 4.01, 22.05], [6.632, 2.748, 19.208], [8.96, 4.013, 22.053], [5.565, 6.722, 19.681], [3.698, 0.09, 20.209], [3.709, 1.242, 23.804], [0.208, 6.494, 23.814], [3.711, 10.374, 22.333], [7.238, 5.478, 20.248], [7.21, 6.493, 23.809], [1.961, 4.013, 22.048], [0.049, 7.888, 19.778], [7.054, 0.078, 20.038], [6.015, 0.746, 15.154], [5.358, 1.469, 19.831], [0.212, 3.683, 23.863], [5.242, 0.424, 18.03], [5.459, 7.789, 23.44], [0.209, 10.376, 22.334], [3.662, 4.137, 18.523], [7.208, 3.684, 23.865], [7.664, 0.924, 17.276], [0.209, 8.937, 23.863], [8.957, 1.29, 21.853], [5.451, 8.272, 17.806], [8.934, 2.762, 15.698], [4.802, 3.204, 17.048], [0.229, 5.406, 20.185], [7.051, 9.53, 18.27], [8.922, 6.628, 19.779], [8.959, 7.79, 23.44], [8.961, 6.541, 21.856], [3.711, 6.493, 23.812], [5.459, 2.538, 23.439], [5.457, 1.288, 21.853], [0.209, 1.243, 23.806], [1.95, 1.585, 19.725], [7.208, 8.934, 23.864], [3.721, 5.384, 20.211], [5.457, 6.536, 21.856], [6.208, 8.473, 14.836], [8.96, 2.538, 23.439], [1.959, 7.79, 23.444], [9.593, 2.1, 13.952], [7.314, 7.904, 19.548], [0.21, 5.128, 22.341], [5.46, 9.26, 22.048], [3.71, 5.127, 22.338], [7.21, 1.242, 23.81], [0.403, 9.485, 18.491], [7.21, 5.125, 22.338], [1.958, 6.541, 21.859], [1.96, 2.538, 23.436], [7.211, 10.376, 22.336], [3.709, 3.684, 23.864], [5.162, 1.706, 13.5], [5.139, 10.028, 12.852], [5.272, 5.462, 18.133], [2.185, 0.0, 14.872], [5.821, 4.814, 16.444], [9.8, 2.763, 17.484], [3.673, 1.698, 14.456], [7.386, 1.078, 12.992], [6.081, 1.669, 16.67], [4.655, 5.825, 15.551], [9.745, 0.018, 12.374], [8.504, 9.644, 14.644], [0.385, 10.154, 16.489], [2.056, 5.472, 18.224], [9.853, 8.738, 12.804], [8.711, 1.905, 19.498], [9.724, 8.964, 15.739], [0.329, 4.94, 12.509], [2.087, 0.259, 18.258], [2.05, 2.959, 18.08], [6.874, 9.824, 13.744], [7.03, 3.23, 15.967], [4.387, 1.83, 11.903]]}, "structure_after_r2SCAN": {"cell_angstrom": [10.5, 10.5, 29.0], "elements": "Si O O O O Si Si O O O Si O Si O O Si Si O Si Si O O O O O O O Si O O Si O O O O O O O Si O Si Si O O Si O Si O O O O Si O O O O Si O O O Si O O Si O O Si O O Si Si Si O O O O Hf O O Hf Hf O O O O O Hf O O O O O Hf O O O Hf O O O O O O Hf O O Hf Hf Hf O O O O O Hf O O Hf Hf Hf O O Hf O O Hf O O O O Hf Hf O O Hf O Hf O Hf Hf O Hf Hf O Ti O O Pm Ti O O O Ti O O O O O Ti Pm Ti O O O Ti O O", "tags": "11111010010010001101010101001101001111001001101010010010000111100101101111211121121112111212112221221111212212122111111222222121212211222212222211111111111111111111111", "positions_angstrom": [[9.136, 1.44, 12.548], [3.562, 8.555, 13.86], [3.316, 9.103, 11.139], [9.58, 5.584, 17.946], [9.962, 7.209, 15.986], [1.683, 9.349, 5.858], [9.137, 6.956, 9.473], [3.358, 4.165, 8.454], [4.925, 0.256, 5.616], [7.646, 9.051, 12.149], [9.61, 0.079, 6.042], [5.833, 0.377, 8.082], [2.954, 1.888, 11.348], [0.012, 7.313, 8.734], [5.95, 8.423, 5.286], [5.747, 9.278, 8.352], [8.03, 1.984, 9.993], [2.055, 3.145, 11.766], [7.364, 8.308, 6.13], [6.696, 4.006, 11.938], [2.105, 6.207, 7.702], [9.302, 7.032, 13.058], [8.967, 1.576, 5.864], [9.74, 4.608, 15.501], [4.511, 8.769, 7.407], [5.952, 9.008, 9.941], [7.072, 8.589, 7.714], [4.584, 9.181, 5.813], [6.031, 3.392, 13.298], [2.092, 0.598, 11.955], [1.116, 0.447, 8.163], [5.636, 5.072, 11.336], [8.209, 4.13, 6.555], [3.106, 8.949, 5.135], [8.548, 8.368, 9.951], [3.065, 5.527, 12.175], [6.932, 3.006, 10.642], [7.576, 5.956, 16.277], [8.014, 2.541, 6.786], [8.266, 6.064, 8.455], [7.442, 9.365, 10.559], [0.682, 6.831, 7.33], [0.907, 7.991, 6.252], [7.694, 0.4, 10.164], [4.299, 8.823, 12.402], [1.533, 2.036, 8.148], [9.185, 5.866, 16.349], [8.243, 2.182, 8.358], [1.525, 5.116, 10.099], [2.145, 10.183, 7.17], [6.48, 2.259, 6.379], [1.823, 9.742, 11.03], [10.131, 0.107, 7.6], [10.202, 5.732, 6.674], [8.111, 4.652, 12.487], [7.892, 6.78, 5.961], [8.597, 5.654, 6.905], [3.987, 2.076, 7.188], [8.492, 9.428, 5.723], [9.368, 5.973, 10.688], [1.726, 4.722, 11.671], [3.839, 6.325, 9.821], [9.262, 2.21, 11.084], [5.31, 1.259, 6.82], [0.48, 10.253, 5.164], [3.324, 1.822, 9.78], [3.064, 2.584, 8.386], [1.305, 10.269, 9.611], [4.984, 7.401, 12.054], [2.675, 5.5, 9.021], [4.379, 6.07, 11.347], [9.392, 5.64, 12.251], [3.714, 9.393, 16.299], [4.027, 2.732, 19.8], [2.22, 9.306, 21.953], [0.836, 8.561, 11.537], [4.754, 7.909, 15.465], [0.592, 8.927, 14.172], [9.218, 9.306, 21.951], [3.923, 9.446, 18.357], [2.235, 6.852, 19.644], [3.97, 8.98, 23.766], [9.204, 9.167, 17.671], [0.558, 2.859, 19.9], [0.468, 0.225, 19.981], [2.216, 1.333, 21.751], [0.677, 4.166, 18.418], [2.231, 8.256, 18.166], [4.1, 7.912, 19.759], [5.719, 4.054, 21.951], [7.004, 2.78, 19.208], [9.22, 4.058, 21.955], [5.826, 6.762, 19.581], [3.971, 0.144, 20.12], [3.969, 1.287, 23.706], [0.468, 6.539, 23.716], [3.971, 10.419, 22.235], [7.489, 5.54, 20.156], [7.469, 6.538, 23.711], [2.22, 4.058, 21.95], [0.305, 7.923, 19.68], [7.343, 0.105, 19.939], [6.164, 0.816, 15.074], [5.66, 1.542, 19.742], [0.472, 3.728, 23.765], [5.521, 0.474, 17.958], [5.719, 7.833, 23.341], [0.468, 10.421, 22.236], [3.899, 4.19, 18.422], [7.468, 3.728, 23.767], [7.927, 0.973, 17.162], [0.468, 8.981, 23.764], [9.217, 1.334, 21.755], [5.686, 8.32, 17.7], [9.17, 2.751, 15.661], [5.065, 3.235, 16.978], [0.482, 5.444, 20.102], [7.299, 9.571, 18.167], [9.172, 6.674, 19.687], [9.218, 7.834, 23.342], [9.22, 6.585, 21.757], [3.97, 6.538, 23.713], [5.718, 2.582, 23.341], [5.717, 1.333, 21.755], [0.469, 1.288, 23.708], [2.206, 1.63, 19.637], [7.467, 8.979, 23.766], [3.973, 5.42, 20.11], [5.717, 6.581, 21.758], [6.353, 8.553, 14.766], [9.219, 2.582, 23.341], [2.218, 7.835, 23.345], [9.8, 2.113, 13.889], [7.566, 7.943, 19.422], [0.47, 5.173, 22.242], [5.72, 9.304, 21.949], [3.97, 5.171, 22.24], [7.47, 1.286, 23.712], [0.661, 9.508, 18.39], [7.47, 5.17, 22.24], [2.218, 6.585, 21.76], [2.219, 2.582, 23.337], [7.47, 10.42, 22.238], [3.969, 3.728, 23.765], [5.192, 1.746, 13.487], [5.28, 10.083, 12.777], [5.526, 5.5, 18.04], [2.352, -0.075, 14.81], [6.081, 4.868, 16.344], [10.021, 2.762, 17.46], [3.721, 1.691, 14.437], [7.564, 1.142, 12.952], [6.318, 1.729, 16.585], [4.906, 5.879, 15.478], [9.874, 0.037, 12.29], [8.648, 9.685, 14.623], [0.634, 10.185, 16.386], [2.288, 5.504, 18.133], [9.962, 8.756, 12.713], [9.018, 1.827, 19.396], [9.928, 9.001, 15.648], [0.37, 4.975, 12.509], [2.329, 0.294, 18.186], [2.284, 2.994, 18.021], [7.031, 9.924, 13.684], [7.29, 3.277, 15.902], [4.449, 1.905, 11.877]]}, "notes_on_the_results": {"known_limit": "Where our DFT code holds a lanthanide's 4f shell in the core, it uses pslibrary's PAW files with an added f projector. That projector was set by agreement with VASP, so a repeat in VASP isn't wholly independent. "}, "run_times": ["melt and quench of 2 cells with the learned potential PET-MAD, 64 runs (167 atoms): 2,032 to 8,424 s each on 4 vCPUs (AMD EPYC, Intel Xeon).", "r²SCAN relaxation in our DFT code, 128 runs (167 atoms): 123 to 1,285 s each on 16 vCPUs (AMD EPYC, Intel Xeon).", "HSE06 single point in our DFT code, 4 runs (167 atoms): 502 to 1,219 s each on 16 vCPUs (AMD EPYC, Intel Xeon)."]}